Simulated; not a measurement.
{"formula": "P", "space_group": "P-1", "property": "large polarons", "method": {"name": "r²SCAN+rVV10, by Fröhlich's model and Feynman's solution of it, from the band masses, the Born charges and the vibrations at Γ, with the response to a field in r²SCAN", "program": "dft", "known_error": "In our tests on six simple semiconductors and halides, the electrons' coupling lay within 20% of the value that follows from measurements in five (listed by Devreese, arXiv:cond-mat/0004497) and was half of it in CuCl (whose measured phonon we took from memory), and holes, edges of d or f bands and compounds of Pb, Bi or Po weren't tested."}, "notes": ["Masses are in electron masses, at the polar phonons' energy from each band edge, and α is the Fröhlich coupling. The model leaves out short-range forces, which can trap a carrier whatever its α.", "Here k is in the reciprocal vectors of the cell that is given.", "The remaining notes are on the crystal's structure and ground state.", "The gap in r²SCAN+rVV10 is typically 20 to 30% too narrow, by our tests."], "caution": "Some of these results are doubtful; see the notes after them.", "values": {"electron_frohlich_coupling": null, "electron_polaron_binding_meV": null, "electron_polaron_mass_m_e": null, "hole_frohlich_coupling": null, "hole_polaron_binding_meV": null, "hole_polaron_mass_m_e": null, "mean_longitudinal_polar_phonon_meV": null}, "structure": {"cell": {"a": 7.134, "b": 11.684, "c": 12.376, "alpha": 105.01, "beta": 107.13, "gamma": 96.34}, "sites": [["P", "2i", 0.0042, 0.4296, 0.3366], ["P", "2i", 0.0362, 0.9495, 0.4209], ["P", "2i", 0.0379, 0.1029, 0.3457], ["P", "2i", 0.0369, 0.4732, 0.7955], ["P", "2i", 0.0467, 0.9887, 0.8463], ["P", "2i", 0.0822, 0.4172, 0.0656], ["P", "2i", 0.1193, 0.8342, 0.9082], ["P", "2i", 0.181, 0.2699, 0.1344], ["P", "2i", 0.2305, 0.6585, 0.3328], ["P", "2i", 0.2344, 0.8273, 0.6478], ["P", "2i", 0.2422, 0.7243, 0.7733], ["P", "2i", 0.2506, 0.1858, 0.6565], ["P", "2i", 0.2574, 0.7756, 0.2233], ["P", "2i", 0.2898, 0.3689, 0.3291], ["P", "2i", 0.2981, 0.2406, 0.8481], ["P", "2i", 0.3635, 0.0808, 0.9054], ["P", "2i", 0.3842, 0.6705, 0.089], ["P", "2i", 0.4038, 0.499, 0.129], ["P", "2i", 0.4627, 0.5449, 0.3249], ["P", "2i", 0.4889, 0.9737, 0.7723], ["P", "2i", 0.489, 0.0825, 0.65]], "relaxed_in": "r²SCAN+rVV10", "starting_structure": "a calculated one from the Materials Project"}, "ground_state": {"method": "r²SCAN+rVV10", "program": "dft", "energy_above_hull_meV_per_atom": 0, "magnetic_order": "none"}, "notes_on_the_results": {"notes": ["A polar vibration is so soft that the coupling depends on small errors in the forces. The lowest polar one lies at 41 cm⁻¹, and its kinetic energy is 100% P. Adding (2.5 meV)² to the square of each vibration's energy changes the coupling by more than our limit of 8%.", "ε∞ is 7.86 and ε₀ is 8.07, and 1/ε∞ − 1/ε₀, as a mean over directions, is 0.00337. The longitudinal polar modes that screen most lie between 5 and 37 meV. One mean stands for them only roughly. Of all this, only ε∞ counts as a value.", "Electrons, at a point near k = (0.13, −0.58, 0.21): the conductivity mass is 0.78, and α uses ⟨√m⟩² = 0.88. Summed over the polar modes, α is 0.12, and with a mean phonon of 12 meV the length √(ħ/2mω) is 19.3 Å. The polaron is bound by 1.4 meV, and its mass is 0.79. By direction and band, the masses run from about 0.42 to 2.0 or more, so one mass stands for them only roughly. At 0.34 Å⁻¹ from this edge the band is still within 0.03 eV of it, where even the heaviest fitted mass would put it 0.22 eV away. So these carriers are heavier along that way than the model takes them to be, and their values are rough. Another valley at the zone-boundary point k = (0.5, −0.5, 0), 0.06 eV further from the gap, is left out. None of these numbers for the electrons counts as a value, since they rest on that soft vibration.", "Holes, at the zone-boundary point k = (0, 0.5, 0): the conductivity mass is 0.73, and α uses ⟨√m⟩² = 0.91. Summed over the polar modes, α is 0.11, and with a mean phonon of 12 meV the length √(ħ/2mω) is 18.4 Å. The polaron is bound by 1.4 meV, and its mass is 0.75. With the band's anisotropy, the coupling is taken to add to the polaron's mass as α = 0.15 would in a round band. By direction and band, the masses run from about 0.37 to 4.0 or more, so one mass stands for them only roughly. Another valley at the zone-boundary point k = (0.5, 0, −0.5), 0.07 eV further from the gap, is left out. None of these numbers for the holes counts as a value, since they rest on that soft vibration."]}, "run_times": {"this_property": ["r²SCAN+rVV10 finite-difference Γ-point phonons with their ground state (42 atoms, 24 k-points): 30 min on 16 vCPUs (AMD EPYC).", "r²SCAN DFPT permittivity and Born charges with their ground state (42 atoms, 24 k-points, further k-points of its own for the field's response): 2.6 min on 16 vCPUs (AMD EPYC).", "r²SCAN+rVV10 single point with band energies, 8 runs (42 atoms, 12 k-points): from 13 s (bands at 7 k-points) to 2.1 min (bands at 392 k-points) on 16 vCPUs (AMD EPYC), summing to 5.5 min.", "Together these used 10 vCPU-hours."]}}